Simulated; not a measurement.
{"formula": "CsSbS2", "space_group": "P2_1/c", "property": "relaxed structure and ground state", "method": {"name": "revPBE+D3", "program": "dft", "in_general": "The crystal is relaxed with density functional theory in a plane-wave PAW code, using revPBE+D3, with spin. That is revPBE, a GGA functional, with the D3(BJ) correction for dispersion forces. DFT starts from a learned potential's guess (PET-MAD or PET-OMat) where that lies near the starting structure, and from the starting structure too where the guess goes far. A few collinear magnetic orders are tried wherever a moment survives, and the relaxation keeps the starting symmetry unless such an order lowers it. All this is at 0 K, for perfectly ordered crystals, without zero-point energy, spin–orbit coupling or a Hubbard U."}, "values": {"volume_Å3_per_atom": 32.25, "density_g_per_cm3": 4.1, "formation_energy_eV_per_atom": -0.77, "band_gap_eV": 1.8, "least_direct_gap_eV": 2.03, "magnetic_order": "none"}, "structure": {"cell": {"a": 7.573, "b": 9.747, "c": 7.167, "beta": 102.72}, "sites": [["Cs", "4e", 0.1503, 0.0674, 0.2895], ["Sb", "4e", 0.4183, 0.6686, 0.3673], ["S", "4e", 0.1931, 0.7455, 0.5459], ["S", "4e", 0.3278, 0.0682, 0.7981]], "relaxed_in": "revPBE+D3", "starting_structure": "a measured one from the Crystallography Open Database", "before_relaxation": {"space_group": "P2_1/c", "cell": {"a": 7.715, "b": 9.784, "c": 7.059, "beta": 101.44}, "sites": [["Cs", "4e", 0.1556, 0.0738, 0.2877], ["Sb", "4e", 0.3987, 0.6651, 0.3505], ["S", "4e", 0.1885, 0.7451, 0.5447], ["S", "4e", 0.3118, 0.0662, 0.8022]]}}, "measured": ["Measured at an unlisted temperature: a = 7.715 Å, b = 9.784 Å, c = 7.059 Å and β = 101.44° (Doklady Akademii Nauk SSSR 251, 603, 1980; COD 1530125). The relaxed volume is 1.2% smaller. In the measured cell, the relaxed fractional coordinates put every atom within 0.18 Å of its measured place."], "notes_on_the_results": {"notes": ["Relaxed CsSbS₂: space group P2_1/c, 16 atoms in the primitive cell, 32.25 Å³ per atom, 4.10 g/cm³", "Neighbours: Cs has 9 S at 3.56 to 4.34 Å, 4 Sb (1 at 3.81 and 3 at 4.32 to 4.45 Å) and 2 Cs at 4.36 and 4.47 Å [1 more S at 5.18 Å]. Sb has 4 S at 2.43 to 2.89 Å [SbS₄, with angles of 87 to 177°]. S1 has 2 Sb at 2.46 and 2.68 Å (99° apart) and 4 Cs (1 at 3.56, 2 at 3.58 and 1 at 3.61 Å). S2 has 2 Sb at 2.43 and 2.89 Å (93° apart) and 5 Cs at 3.60 to 4.34 Å. The shortest Sb–Sb distance is 3.86 Å.", "Formation energy: −0.770 eV per atom, from bcc Cs (space group Im-3m), rhombohedral Sb (space group R-3m) and orthorhombic S₈ (space group Fddd).", "Magnetism: no moments survive from a start with parallel spins.", "Band gap (revPBE+D3): 1.80 eV, indirect, from a point near k = (0.04, 0, 0.35) to a point near k = (0.33, 0, 0). The least direct gap is 2.03 eV, at a point near k = (0.24, 0.16, 0.03). Here k is in the reciprocal axes of the conventional cell."]}, "run_times": {"this_calculation": ["revPBE+D3 single point, 2 runs (16 atoms): 28 s (20 k-points, spin-polarised) and 28 s (72 k-points) on 4 vCPUs (Intel Xeon).", "revPBE+D3 relaxation (16 atoms, 20 k-points, 9 steps): 36 s on 4 vCPUs (Intel Xeon).", "revPBE+D3 single point with band energies, 2 runs (16 atoms, 20 k-points): 7 s (bands at 61 k-points) and 15 s (bands at 66 k-points) on 16 vCPUs.", "revPBE+D3 single point with band energies (16 atoms, 20 k-points, bands at 15 k-points): 20 s on 4 vCPUs (Intel Xeon).", "s-dftd3, D3 dispersion energies at several volumes (16 atoms): 1 s on 4 vCPUs (AMD EPYC).", "Together these used 13 vCPU-minutes."]}}